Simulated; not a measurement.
{"formula": "WC", "space_group": "P-6m2", "property": "optical response and colour of a metal", "method": {"name": "r²SCAN", "program": "dft", "known_error": "In our tests on 21 metals, its reflectance near 633 nm missed the measured one by 4 percentage points in the median, but by 19 to 28 in copper, TiN and AuAl₂, and in an earlier test by 38 in VN."}, "notes": ["The spectrum is that of independent particles, without local fields or spin–orbit coupling. The free electrons' damping isn't calculated, but taken as 0.1 eV. The transitions between bands are smeared by 0.1 eV, and their lifetimes, which would smooth peaks and dips, are left out.", "A reflectance is a flat surface's at normal incidence, and the colour is that of its mirror reflection in daylight. They and ε are means over polarisations. The film is free-standing and has that mean ε, and the sunlight is AM1.5G. The sphere is far smaller than the wavelength, and a value for a range is a mean over photon energy.", "The lowest plasmon is taken as the first energy at which ε₁ rises through zero with an ε₂ under 2, or under 5 if that zero is sharp."], "values": {"unscreened_plasma_energy_of_free_electrons_eV": 3.14, "polarisation_of_plasmon_and_onset": "none, as they are those of the mean ε", "lowest_plasmon_eV": null, "interband_onset_eV": null, "reflectance_percent": {"450 nm": 48, "550 nm": 44, "633 nm": 43, "650 nm": 43}, "permittivity_at_633_nm": {"ε1": 19, "ε2": 10}, "interband_ε2": {"0.5 eV": 3.3, "0.75 eV": 3.7, "1 eV": 4.7, "1.25 eV": 7.4, "1.5 eV": 9.1, "2 eV": 10, "3 eV": 21, "5 eV": 16}, "colour_CIELAB": {"L*": 72, "a*": 0, "b*": -4, "C*": 4}, "sunlight_absorbed_by_an_opaque_piece_percent": 57, "daylight_through_a_10_nm_film_percent": 27, "width_of_hyperbolic_range_eV": 0.0, "absorption_of_a_small_sphere_in_water_um2_per_um3": {"400 to 700 nm": 4.7, "700 to 1350 nm": 2.3}, "mean_interband_ε2_from_800_to_2500_nm": 5.7}, "structure": {"cell": {"a": 2.912, "c": 2.836}, "sites": [["W", "1a", 0, 0, 0], ["C", "1d", "1/3", "2/3", 0.5]], "relaxed_in": "r²SCAN", "starting_structure": "a measured one from the Crystallography Open Database"}, "ground_state": {"method": "r²SCAN", "program": "dft", "energy_above_hull_meV_per_atom": 0, "magnetic_order": "none"}, "notes_on_the_results": {"notes": ["The free electrons' plasma energy is 3.14 eV (3.2 across c and 3.1 along c). The mean ε₁ first rises through zero at 0.64 eV, but with an ε₂ of 7.2 that is too damped to count as a plasmon. The mean ε has no plasmon up to 24 eV. By axis, the lowest plasmons are: none under 8 eV (a zero at 0.64 eV is too damped) across c and 0.62 eV along c.", "Up to 8 eV, the mean ε₂ of the transitions between bands has local peaks of 24 at 3.2 eV and 17 at 7.6 eV. It is already over 1 at 0.3 eV, the lowest energy that is looked at, so no onset is given.", "At 633 nm, depending on the polarisation, it reflects 42% across c and 46% along c, a contrast of 4 points.", "Between 0.5 and 5 eV, a small sphere of it in water absorbs with its most prominent peak at 0.60 eV, where its cross-section for each volume is 8.7 μm² per μm³ and ε is −1.9 + 4.5i for the polarisation that absorbs most. By 5 eV that cross-section has risen further, to 30. The sphere's plasmon needs ε₁ near −3.5 and a small ε₂.", "From 6.17 eV to 6.51 eV, ε₁ is negative for one polarisation and positive for another. But to count as hyperbolic it has to be larger in size than ε₂ in both, and no such range is 0.05 eV wide. Within that stretch it comes nearest at 6.28 eV, where ε is 2.3 + 8.3i across c and −3.0 + 15i along c."]}, "run_times": {"this_property": ["r²SCAN single point with independent-particle optics (2 atoms, 15×15×15 k-mesh, 13 empty bands): 1.9 min on 4 vCPUs (AMD EPYC)."]}}